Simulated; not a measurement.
{"formula": "ScZnIn2", "space_group": "Cmcm", "property": "orbital make-up of the electronic states", "method": {"name": "r²SCAN, with Löwdin's projections of the states", "program": "our DFT code", "known_error": "In our tests on 61 crystals, our DFT code and VASP agreed within 0.05 eV on a centre and 1 point on a share nine times in ten, but another choice of orbitals often changes a share by 10 to 60% of itself, and typically moves a centre by 0.1 eV, or by 0.3 for an early metal's d and 0.7 for a metal's p."}, "notes": ["Our DFT code projects the states on free atoms' orbitals, made orthogonal by Löwdin's method, and our own script averages over energy, so counts and shares are approximate.", "A shell's centre is the mean energy of the middle 80% of its filled states, over all its element's atoms, and its marks are the means around their 10% and 90% points. Its count includes its share of the bonds, so a formally empty shell has one too.", "In our tests against measurement (in arXiv:1505.05245 and arXiv:2007.11150), r²SCAN put the d states of Zn and Cd 1.6 to 3.2 eV too high.", "Energies are from the Fermi level, and states are counted down to −17 eV. A shell may have gaps between its marks, so its centre is a mean and needn't be a level. Weight in a distant band can pull a mark far out, and the centre too.", "Densities of states are of both spins, and are converged to about 5%, except beside narrow peaks and in dips. Those at the Fermi level are averaged over about 0.1 eV, so beside a steep edge they take in its tail.", "The rest of the states lies in shells that aren't named, such as most elements' outer s, or in no orbital, as between the atoms. Most metals' empty p shells aren't projected on, so their neighbours' counts and shares take in part of that weight.", "The d shell of Sc is wide enough to take in part of the neighbours' states, so its weight in the filled states and at the Fermi level can be too high.", "These states are calculated without spin–orbit coupling, which would split In 5p."], "structure": {"cell": {"a": 6.241, "b": 10.453, "c": 5.019}, "sites": [["Sc", "4c", 0, 0.1646, 0.25], ["Zn", "4c", 0, 0.6697, 0.25], ["In", "8g", 0.2401, 0.4134, 0.25]], "relaxed_in": "r²SCAN", "starting_structure": "a calculated one from the Open Quantum Materials Database"}, "values": {"filled_shells": {"Sc 3d": {"electrons_per_atom": 2.1, "centre_eV": -1.74, "lower_mark_eV": -5.3, "upper_mark_eV": -0.3}, "Zn 3d": {"electrons_per_atom": 10.0, "centre_eV": -7.56, "lower_mark_eV": -7.7, "upper_mark_eV": -7.4}, "In 5s": {"electrons_per_atom": 1.2, "centre_eV": -5.86, "lower_mark_eV": -8.9, "upper_mark_eV": -2.0}, "In 5p": {"electrons_per_atom": 2.5, "centre_eV": -3.3, "lower_mark_eV": -7.4, "upper_mark_eV": -0.7}}, "states_at_the_fermi_level_per_eV_per_atom": 0.31, "mean_states_per_eV_per_atom_in_ranges_from_the_fermi_level": {"−1.5 to 0 eV": 0.47, "−0.3 to 0 eV": 0.36, "0 to 0.3 eV": 0.35, "0 to 1.5 eV": 0.58}, "shares_at_the_fermi_level_percent": {"Sc 3d": 50, "In 5p": 32, "In 5s": 5, "Zn 3d": 1, "the rest": 12}, "states_at_the_fermi_level_per_eV_per_atom_of_its_element": {"Sc 3d": 0.62, "Zn 3d": 0.007, "In 5s": 0.033, "In 5p": 0.2}}, "ground_state": {"method": "r²SCAN", "program": "our DFT code", "energy_above_hull_meV_per_atom": 65, "magnetic_order": "none"}, "notes_on_the_results": {"notes": ["Within 1.5 eV of the Fermi level the density of states, per eV and atom and averaged over about 0.1 eV, is highest (0.92) at the upper end of that range. Within 1.5 eV of the Fermi level it is lowest (0.31) at the Fermi level.", "The remaining notes are on the crystal's structure and ground state.", "The crystal lies 65 meV per atom above another structure of this formula, one from Alexandria in space group P4/mmm."]}, "run_times": {"this_property": ["Our DFT code, r²SCAN single point with density of states (8 atoms, 7×7×7 k-mesh, 1,872-point k-mesh for the density of states): 22 s on 16 vCPUs (Intel Xeon)."]}}